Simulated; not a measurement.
{"formula": "Cs3PaF8", "space_group": "I4/mmm", "property": "band gap", "method": {"name": "HSE06, without phonons or spin–orbit coupling, but for the values that name the coupling", "program": "dft", "known_error": "In our three tests on gaps that end in an empty f level, HSE06 without spin–orbit coupling lay 0 to 1.1 eV above the measured optical gap."}, "notes": ["The change that spin–orbit coupling makes to the gap is from HSE06 made self-consistent with it.", "Coordinates of k are in the reciprocal axes of the conventional cell.", "The remaining notes are on the crystal's structure and ground state.", "Few compounds of Pa have been made, so a missing competing phase is likelier than usual."], "values": {"band_gap_eV": 6.75, "gap_type": "indirect, but nearly direct", "valence_top_at": "zone-boundary point k = (0.5, 0.5, 0)", "conduction_bottom_at": "Γ", "least_direct_gap_eV": 6.77, "least_direct_gap_at": "zone-boundary point k = (0.5, 0.5, 0)", "band_gap_with_spin_orbit_eV": 6.55, "least_direct_gap_with_spin_orbit_eV": 6.57}, "structure": {"cell": {"a": 6.481, "c": 12.723}, "sites": [["Cs", "2a", 0, 0, 0], ["Cs", "4d", 0, 0.5, 0.25], ["Pa", "2b", 0, 0, 0.5], ["F", "16m", 0.1975, 0.1975, 0.3993]], "relaxed_in": "r²SCAN", "starting_structure": "a calculated one from the Alexandria database"}, "ground_state": {"method": "r²SCAN", "program": "dft", "energy_above_hull_meV_per_atom": 0, "band_gap_eV": 5.09, "band_gap_with_spin_orbit_eV": 4.85, "magnetic_order": "none"}, "run_times": {"this_property": ["HSE06 single point with band energies, 2 runs (12 atoms, 16 k-points): 22 s (bands at 1 k-point) and 83 s (bands at 5 k-points) on 16 vCPUs (Intel Xeon).", "HSE06+SOC single point with band energies (12 atoms, 16 k-points, bands at 1 k-point): 3.1 min on 16 vCPUs (Intel Xeon).", "Together these used 78 vCPU-minutes."]}}